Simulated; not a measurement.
{"formula": "Sc6ZnGa3", "space_group": "P2_1/m", "property": "relaxed structure and formation energy", "method": {"name": "r²SCAN", "program": "dft", "known_error": "On alloys and other crystals with few anions or none in our tests, it missed measured formation enthalpies by 0.05 eV per atom and volumes by 1.5% on average. Its competing phases and elements may have used any of our builds. Put on one zero, their energies agreed within 0.13 meV per atom in nine of ten, but about one magnetic run in fifty ended in another state."}, "notes": ["A learned potential took the relaxation's first steps, and DFT finished it. No distortion of lower symmetry was looked for, except any that an order of spins or orbitals brings, so the crystal may be unstable against one.", "The hull is built from a list of measured and predicted phases of these elements, in the same method. Most of those were relaxed by a learned potential and then loosely by DFT, which in a few left the potential's cell as it was.", "In our tests the cohesive energies of 22 transition metals missed by 0.4 eV per atom on average, and a compound carries its elements' errors in proportion.", "The states at the Fermi level are averaged over about 0.1 eV.", "A label such as Sc1 counts that element's sites, in the structure's order.", "The formation energy is relative to hcp Sc (ferromagnetic in r²SCAN, unlike the real metal; the moments lower that metal by about 40 meV per Sc atom), hcp Zn and α-Ga.", "Our list of phases has no other structure of this formula, so none was compared."], "caution": "Some of these results are doubtful; see the notes after them.", "values": {"formation_energy_eV_per_atom": -0.481, "energy_above_hull_meV_per_atom": 86, "cohesive_energy_eV_per_atom": 3.9, "band_gap_eV": 0.0, "states_at_fermi_level_per_eV_per_atom": 0.68, "unenhanced_sommerfeld_coefficient_mJ_per_K2_per_mol_of_atoms": 1.6, "density_g_per_cm3": 4.58, "volume_Å3_per_atom": 19.74, "magnetic_order": "antiferromagnetic", "kind_of_order_is_decided_in_this_method": false, "net_moment_μB_per_formula_unit": 0.0, "dimensions_of_bonding": 3, "is_polar": false, "nearest_neighbours_Å": {"Sc–Ga": 2.73, "Sc–Zn": 2.73, "Sc–Sc": 2.96}, "neighbours": {"Sc1": "7 Ga at 2.84 to 3.26 Å and 5 Sc at 3.11 to 3.27 Å [anticuboctahedron]", "Sc2": "4 Ga (1 at 2.81, 1 at 3.00 and 2 at 3.04 Å), 3 Zn (2 at 2.92 and 1 at 2.97 Å) and 7 Sc at 3.27 to 3.34 Å", "Sc3": "8 Sc at 2.96 to 3.31 Å, 4 Ga (2 at 2.98, 1 at 3.05 and 1 at 3.35 Å) and 2 Zn at 3.57 Å", "Sc4": "4 Ga (1 at 2.73, 2 at 2.86 and 1 at 3.12 Å), 1 Zn at 2.73 Å and 7 Sc (6 at 2.96 to 3.22 and 1 at 3.69 Å)", "Sc5": "3 Zn (2 at 2.90 and 1 at 2.94 Å), 4 Ga (1 at 2.94, 2 at 2.97 and 1 at 3.45 Å) and 7 Sc at 3.22 to 3.34 Å", "Sc6": "1 Zn at 2.78 Å, 5 Ga at 2.80 to 2.93 Å and 8 Sc at 3.10 to 3.78 Å", "Zn": "10 Sc (8 at 2.73 to 2.97 and 2 at 3.57 Å), 2 Ga at 3.43 and 3.57 Å and 2 Zn at 3.51 Å", "Ga1": "8 Sc at 2.73 to 3.04 Å and 3 Ga (2 at 3.21 and 1 at 3.33 Å)", "Ga2": "11 Sc at 2.86 to 3.45 Å and 1 Ga at 3.33 Å [anticuboctahedron]", "Ga3": "9 Sc at 2.80 to 3.35 Å and 2 Ga at 3.21 Å"}, "lowest_mixture_of_other_formulas": [{"formula": "Sc3Ga2", "space_group": "I4/mcm", "share_of_atoms": 0.75, "formation_energy_eV_per_atom": -0.643, "structure_is_from": "the Materials Project"}, {"formula": "Sc2Zn", "space_group": "Pnma", "share_of_atoms": 0.15, "formation_energy_eV_per_atom": -0.295, "structure_is_from": "OQMD"}, {"formula": "ScZn", "space_group": "Pm-3m", "share_of_atoms": 0.1, "formation_energy_eV_per_atom": -0.407, "structure_is_from": "the Materials Project"}], "energy_above_that_mixture_meV_per_atom": 86}, "structure": {"cell": {"a": 8.348, "b": 4.761, "c": 10.453, "beta": 108.14}, "sites": [["Sc", "2e", 0.0352, 0.25, 0.41], ["Sc", "2e", 0.255, 0.25, 0.9978], ["Sc", "2e", 0.3644, 0.25, 0.3305], ["Sc", "2e", 0.3966, 0.25, 0.621], ["Sc", "2e", 0.6578, 0.25, 0.1896], ["Sc", "2e", 0.8447, 0.25, 0.8262], ["Zn", "2e", 0.5475, 0.25, 0.8935], ["Ga", "2e", 0.1258, 0.25, 0.715], ["Ga", "2e", 0.7199, 0.25, 0.5312], ["Ga", "2e", 0.9705, 0.25, 0.1158]], "relaxed_in": "r²SCAN", "before_relaxation": {"source": "a calculated one from the Alexandria database", "space_group": "P2_1/m", "cell": {"a": 8.379, "b": 4.787, "c": 10.485, "beta": 108.4}, "sites": [["Sc", "2e", 0.0363, 0.25, 0.411], ["Sc", "2e", 0.2552, 0.25, 0.9999], ["Sc", "2e", 0.3646, 0.25, 0.332], ["Sc", "2e", 0.3967, 0.25, 0.6224], ["Sc", "2e", 0.6598, 0.25, 0.1912], ["Sc", "2e", 0.843, 0.25, 0.8265], ["Zn", "2e", 0.5457, 0.25, 0.8968], ["Ga", "2e", 0.1239, 0.25, 0.7149], ["Ga", "2e", 0.7205, 0.25, 0.5295], ["Ga", "2e", 0.9708, 0.25, 0.117]]}}, "notes_on_the_results": {"notes": ["The magnetic order is undecided, since the lowest states are too close to rank with confidence. DFT often gives a metal weak moments that the real one lacks, so this one's may not be real."]}, "run_times": {"relaxation_and_ground_state": ["The learned potential PET-MAD, first guess at the structure, which DFT may not use (20 atoms): 11 s on 4 vCPUs (AMD EPYC).", "r²SCAN single point (20 atoms, 30 k-points, spin-polarised): 87 s on 4 vCPUs (Intel Xeon).", "r²SCAN single point, 26 runs: from 22 s (20 atoms, 120 k-points, light settings) to 6.8 min (40 atoms, 60 k-points, spin-polarised, light settings) on 16 vCPUs (Intel Xeon), summing to 54 min.", "r²SCAN relaxation (20 atoms, 96 k-points, spin-polarised, 7 steps): 2.1 min on 16 vCPUs (Intel Xeon).", "r²SCAN single point, 16 runs (spin-polarised, light settings): from 2.9 min to 14 min (both of those: 40 atoms, 60 k-points) on 16 vCPUs (Intel Xeon), summing to 2.2 h.", "r²SCAN single point with band energies (40 atoms, 120 k-points, bands at 107 k-points, spin-polarised): 5.5 min on 16 vCPUs (Intel Xeon).", "Together these used 52 vCPU-hours."]}}